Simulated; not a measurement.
{"formula": "HgCd3Te4", "space_group": "P-43m", "property": "spin–orbit splittings at the band edges", "method": {"name": "r²SCAN with spin–orbit coupling", "program": "dft", "known_error": "In our tests on 11 semiconductors with no atom heavier than tellurium, r²SCAN's split-off energies were typically 5% under the measured ones (in Carrier and Wei, arXiv:cond-mat/0403409), while its gaps are usually too narrow, and its spin splittings have had only one test against measurement (Sakano et al., arXiv:1205.3005)."}, "notes": ["The bands, and so the gap, were made self-consistent with spin–orbit coupling, with no atom moved.", "The remaining notes are on the crystal's structure and ground state.", "The ground state's two gaps alone don't show whether spin–orbit coupling has inverted the bands.", "Without spin–orbit coupling, a narrow gap in r²SCAN+rVV10 of a compound of Sb, Te, Hg or Tl can be too wide as well as too narrow.", "With spin–orbit coupling a gap in r²SCAN+rVV10 is usually too narrow, unless the bands are inverted, so it needn't be nearer the real one than the gap without."], "structure": {"cell": {"a": 6.519}, "sites": [["Hg", "1a", 0, 0, 0], ["Cd", "3c", 0, 0.5, 0.5], ["Te", "4e", 0.2506, 0.2506, 0.2506]], "relaxed_in": "r²SCAN+rVV10", "starting_structure": "an ordered model of a disordered alloy, made by putting other elements into a structure from the Materials Project or the Crystallography Open Database and relaxing it with the learned potential PET-OMat"}, "values": {"r²SCAN_gap_without_the_coupling_eV": 0.74, "r²SCAN_gap_with_the_coupling_eV": 0.49, "valence_top_at": "Γ", "conduction_bottom_at": "Γ", "valence_split_off_energy_eV": 0.81, "valence_spin_splitting_meV": 0, "conduction_spin_splitting_meV": 0, "conduction_spin_splitting_coefficient_α_eV_Å": "under 0.05"}, "measured": ["Measured on Cd0.75Hg0.25Te (alloy, F-43m): optical gap 1.03 eV (film, electrodeposited, annealed at 300 C, optical absorption).", "Measured on Cd0.75Hg0.25Te (alloy, F-43m): optical gap 1.15 eV (film, electrodeposited as x = 0.72, annealed at 300 C with Hg loss, optical absorption)."], "ground_state": {"method": "r²SCAN+rVV10", "program": "dft", "energy_above_hull_meV_per_atom": 4, "magnetic_order": "none"}, "notes_on_the_results": {"notes": ["Without the coupling, the valence edge at Γ is a threefold level. With it, the edge there is fourfold, counting spins, and a twofold level lies 814 meV lower, which is the split-off energy.", "Without the coupling, the conduction edge isn't a threefold level that lies clear of the other bands, so it gets no split-off energy.", "Spins at the valence edge: the band's two branches lie within 1 meV of each other. At Γ the level is fourfold, or nearly, so no one linear coefficient describes it. In the directions that were tried, a step of 0.004 Å⁻¹ parts the two levels nearest the gap as an α of up to 0.07 eV Å would, which doesn't count.", "Spins at the conduction edge: the band's two branches lie within 1 meV of each other. Near Γ they have no splitting that is linear in k, or one with a coefficient under 0.05 eV Å."]}, "run_times": {"this_property": ["r²SCAN single point, 2 runs (8 atoms): 6 s (32 k-points) and 10 s (128 k-points) on 4 vCPUs (AMD EPYC).", "r²SCAN single point with band energies, 2 runs (8 atoms, 5×5×5 k-mesh): 9 s (bands at 2 k-points) and 16 s (bands at 36 k-points) on 4 vCPUs (AMD EPYC).", "r²SCAN+SOC single point with band energies (8 atoms, 54 k-points, with a search for the band edges over many further k-points): 28 s on 16 vCPUs (AMD EPYC).", "Together these used 10 vCPU-minutes."]}}